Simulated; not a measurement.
{"formula": "LiGeTaO5", "space_group": "P2_1/c", "property": "electronic permittivity and Born charges", "method": {"name": "HSE06 perturbation theory, with the ions held, on the structure from r²SCAN", "program": "dft", "known_error": "In our tests of HSE06 on 19 crystals without moments, the electronic permittivity was typically 2% from the measured one, and at worst 35% too low."}, "notes": ["The indices and the reflectance, at normal incidence, hold well below the gap and above the vibrations, and the polarisability is by Clausius and Mossotti's relation. A single permittivity is a mean over directions, and the single index and the reflectance follow from the mean electronic permittivity. The principal indices are listed lowest first, and the birefringence is their spread.", "Tensors have x along a and y in the plane of a and b, and a Born tensor is that of the atom at its site's listed position, with a row for each direction of the field. An element's sites are numbered in the structure's order.", "The structure's stability wasn't tested in HSE06.", "The values leave out spin–orbit coupling.", "The remaining notes are on the crystal's structure and ground state.", "In a wide-gap oxide of Ti, V, Nb, Ta, Mo or W, the gap in r²SCAN is typically 0 to 15% below the measured edge of absorption, by our tests."], "values": {"electronic_permittivity": 3.46, "refractive_index": 1.86, "principal_refractive_indices": [1.825, 1.831, 1.919], "birefringence": 0.094, "reflectance_below_the_gap": 0.09, "electronic_polarisability_Å3_per_formula_unit": 10.8, "electronic_permittivity_tensor": [[3.44, 0, -0.14], [0, 3.33, 0], [-0.14, 0, 3.6]], "born_charges_e": [{"site": "Li", "mean": 1.13, "tensor": [[1.03, 0, -0.01], [-0.05, 1.29, 0.08], [0, -0.01, 1.06]]}, {"site": "Ge", "mean": 3.85, "tensor": [[3.96, -0.02, 0.34], [-0.06, 4.07, 0.05], [0.3, 0.05, 3.52]]}, {"site": "Ta", "mean": 6.78, "tensor": [[6.87, 0.26, -0.71], [-0.93, 5.76, -0.94], [-0.69, -0.33, 7.7]]}, {"site": "O1", "mean": -2.3, "tensor": [[-3.36, -0.43, -1.17], [-0.71, -1.7, -0.48], [-1.17, -0.28, -1.86]]}, {"site": "O2", "mean": -2.17, "tensor": [[-1.48, 0.51, 0.34], [0.21, -3.15, -0.58], [0.35, -0.97, -1.89]]}, {"site": "O3", "mean": -2.24, "tensor": [[-1.47, -0.67, 0.38], [-0.47, -3.31, 1.02], [0.39, 1.24, -1.94]]}, {"site": "O4", "mean": -2.76, "tensor": [[-2.28, 0.04, 2.03], [0, -1.32, 0.02], [2.02, -0.07, -4.67]]}, {"site": "O5", "mean": -2.28, "tensor": [[-3.27, 0.33, -1.21], [0.63, -1.64, 0.36], [-1.21, 0.18, -1.93]]}]}, "structure": {"cell": {"a": 7.597, "b": 8.067, "c": 7.535, "beta": 119.61}, "sites": [["Li", "4e", 0.25, 0.0585, 0.4551], ["Ge", "4e", 0.2498, 0.1126, 0.0082], ["Ta", "4e", 0.2495, 0.7411, 0.2421], ["O", "4e", 0.0516, 0.2443, 0.3994], ["O", "4e", 0.2456, 0.511, 0.6959], ["O", "4e", 0.2515, 0.5129, 0.3204], ["O", "4e", 0.2512, 0.6809, 0.9993], ["O", "4e", 0.449, 0.2451, 0.6005]], "relaxed_in": "r²SCAN", "starting_structure": "a measured one from the Crystallography Open Database"}, "ground_state": {"method": "r²SCAN", "program": "dft", "energy_above_hull_meV_per_atom": 5, "magnetic_order": "none"}, "run_times": {"this_property": ["HSE06 single point (32 atoms, 8 k-points): 18 s on 16 vCPUs (Intel Xeon).", "HSE06 DFPT permittivity and Born charges with their ground state (32 atoms, 8 k-points, further k-points of its own for the field's response): 99 s on 16 vCPUs (AMD EPYC).", "Together these used 31 vCPU-minutes."]}}